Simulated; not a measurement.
{"material": "amorphous Ga₀.₈Hf₀.₂O₁.₆ on monolayer WSe₂", "family": "amorphous insulators on monolayer channels", "design": {"channel": "WSe2", "host": "Ga", "guest": "Hf", "share": 0.2, "nitrogen": 0}, "what": "one cell of amorphous Ga₀.₈Hf₀.₂O₁.₆", "formula": "Ga36Hf9O72", "method": "Quenched from the melt with the learned potential PET-MAD, which also gave the vibrations, and relaxed with its cell in r²SCAN (our DFT code). The gap with vibrations is from one snapshot, so its difference from the gap at rest is noisy. A gap is at Γ. It passes over one filled level for every 20 anions, and up to as many empty ones that are spread over fewer than ten atoms. The optical permittivity is from r²SCAN in VASP.", "check_against_measurements": {"summary": "This method failed its check, against 20 barriers for holes by photoemission on MoS₂ and WS₂ of one or more layers. A change of insulator was 1.31 eV off (root mean square), where 0.5 was allowed and predicting no change gives 1.28. The values were 1.0 eV off, and the worst, one each of TiO₂ and ZnO, 2.5 eV. Three changes of channel on silica were 0.95 eV off, against 0.57. Six conduction edges by internal photoemission were from 0.4 eV too low to 1.4 eV too high. These figures are from before hydrogen was tethered to the anions in the melt. The channel's gap, which the barrier for electrons subtracts, is unchecked, as are the density, the permittivity and the bonds.", "properties": {}}, "caveats": ["By our own rule, a cell is partly crystallised if its cations' strongest Bragg peak is over half a perfect crystal's. Glassy ones have 0.15 to 0.4 of it, and some lie between.", "The hybrid's gaps of these glasses can miss those of real films by about 2 eV either way. Silica's is 9.9 eV against a measured 8.9 (Afanas'ev and Stesmans, 2000)."], "quench_ps": 15.0, "partly_crystallised": false, "density_g_cm3": 5.564, "optical_permittivity_zz": 3.294, "gap_ev": {"r2scan": 3.162, "hse06": 4.311, "dielectric_dependent_pbe0": 5.59, "dielectric_dependent_pbe0_with_vibrations": 5.409}, "cations": {"Ga": {"anions_around": 4.472, "median_bond_angstrom": 1.885}, "Hf": {"anions_around": 6.111, "median_bond_angstrom": 2.114}}, "largest_force_left_ev_angstrom": 0.041, "structure_from_learned_potential": {"lattice_angstrom": [[11.63, 0.0, 0.0], [0.0, 11.63, 0.0], [0.0, 0.0, 11.63]], "sites_fractional": [["O", 0.5441, 0.5109, 0.4862], ["O", 0.0425, 0.816, 0.1062], ["O", 0.9153, 0.8617, 0.7017], ["O", 0.0841, 0.5688, 0.9695], ["Ga", 0.0056, 0.7081, 0.9957], ["Ga", 0.3454, 0.3118, 0.9665], ["Ga", 0.3302, 0.6161, 0.2028], ["Ga", 0.4484, 0.6223, 0.5682], ["O", 0.5612, 0.3011, 0.3398], ["O", 0.0912, 0.7718, 0.524], ["O", 0.8221, 0.2429, 0.9417], ["Ga", 0.5541, 0.8032, 0.7756], ["Hf", 0.4453, 0.8783, 0.3589], ["O", 0.6736, 0.651, 0.3001], ["Ga", 0.8133, 0.8484, 0.82], ["Ga", 0.0423, 0.0941, 0.3538], ["Ga", 0.437, 0.5583, 0.8557], ["O", 0.8831, 0.6386, 0.0986], ["O", 0.1188, 0.7316, 0.317], ["Ga", 0.5283, 0.8279, 0.0337], ["O", 0.7301, 0.1134, 0.3477], ["Ga", 0.1398, 0.2613, 0.7964], ["O", 0.078, 0.6325, 0.6994], ["Ga", 0.241, 0.4317, 0.3494], ["O", 0.9311, 0.4559, 0.2868], ["O", 0.4865, 0.5861, 0.1759], ["Ga", 0.6475, 0.0754, 0.7094], ["Hf", 0.8128, 0.574, 0.2344], ["O", 0.2172, 0.3349, 0.0579], ["O", 0.9399, 0.1197, 0.4712], ["O", 0.2837, 0.6124, 0.8535], ["O", 0.2583, 0.8516, 0.7477], ["O", 0.3109, 0.9552, 0.26], ["Ga", 0.1553, 0.5596, 0.5798], ["O", 0.9155, 0.6678, 0.3505], ["O", 0.7825, 0.0703, 0.6173], ["O", 0.2699, 0.9119, 0.0314], ["O", 0.4564, 0.7447, 0.6691], ["O", 0.748, 0.3231, 0.5059], ["Ga", 0.1797, 0.09, 0.5853], ["Ga", 0.7382, 0.3537, 0.0312], ["Ga", 0.3771, 0.8961, 0.647], ["O", 0.0317, 0.1992, 0.232], ["Hf", 0.7463, 0.6255, 0.964], ["O", 0.8011, 0.8789, 0.2304], ["O", 0.3616, 0.5262, 0.3338], ["O", 0.0692, 0.1954, 0.9244], ["O", 0.2741, 0.2883, 0.3273], ["Ga", 0.0469, 0.5776, 0.3226], ["O", 0.3204, 0.7515, 0.2959], ["Ga", 0.9355, 0.9221, 0.1566], ["Ga", 0.1148, 0.2027, 0.0768], ["Hf", 0.2039, 0.8402, 0.1847], ["O", 0.6214, 0.8897, 0.3645], ["O", 0.1195, 0.4947, 0.4395], ["O", 0.3274, 0.8709, 0.4958], ["O", 0.4631, 0.1237, 0.1937], ["O", 0.1323, 0.2197, 0.6502], ["Ga", 0.2365, 0.7501, 0.4421], ["Ga", 0.4363, 0.1361, 0.5591], ["O", 0.5835, 0.5616, 0.9259], ["Ga", 0.9895, 0.8065, 0.3972], ["O", 0.0519, 0.3971, 0.8226], ["Ga", 0.9185, 0.989, 0.5903], ["O", 0.1008, 0.7813, 0.8779], ["O", 0.2078, 0.4534, 0.6799], ["O", 0.1636, 0.5171, 0.2183], ["O", 0.4889, 0.9734, 0.9896], ["Ga", 0.5544, 0.1153, 0.9523], ["O", 0.691, 0.7442, 0.8131], ["O", 0.6706, 0.1065, 0.0656], ["O", 0.4335, 0.0617, 0.4184], ["Ga", 0.3461, 0.3795, 0.6837], ["Ga", 0.9275, 0.3148, 0.2155], ["O", 0.8775, 0.7328, 0.9074], ["O", 0.5876, 0.1687, 0.5807], ["Ga", 0.7605, 0.9583, 0.3666], ["O", 0.4054, 0.4549, 0.9809], ["O", 0.7026, 0.5104, 0.1108], ["O", 0.408, 0.2984, 0.5639], ["O", 0.6704, 0.759, 0.0604], ["O", 0.872, 0.8959, 0.4635], ["Ga", 0.1234, 0.4605, 0.0754], ["Ga", 0.1412, 0.5353, 0.8148], ["Hf", 0.271, 0.78, 0.913], ["Ga", 0.5411, 0.4823, 0.0685], ["Ga", 0.805, 0.0874, 0.9759], ["Ga", 0.3604, 0.044, 0.0708], ["O", 0.9964, 0.3608, 0.076], ["O", 0.2882, 0.6331, 0.5366], ["O", 0.262, 0.7016, 0.086], ["Hf", 0.3188, 0.1304, 0.3032], ["Ga", 0.6591, 0.7946, 0.2257], ["O", 0.5051, 0.833, 0.1901], ["O", 0.7785, 0.2925, 0.1811], ["Ga", 0.7891, 0.1758, 0.4905], ["O", 0.0752, 0.9794, 0.6286], ["O", 0.2965, 0.304, 0.8155], ["O", 0.6042, 0.1733, 0.8208], ["O", 0.4034, 0.1691, 0.9766], ["O", 0.2281, 0.1137, 0.1421], ["Ga", 0.5235, 0.5912, 0.3424], ["Hf", 0.6212, 0.1987, 0.215], ["O", 0.7579, 0.9908, 0.8554], ["O", 0.1839, 0.0926, 0.424], ["O", 0.5368, 0.9474, 0.7067], ["Hf", 0.5805, 0.3402, 0.4985], ["O", 0.8189, 0.4604, 0.9314], ["O", 0.9254, 0.0403, 0.0612], ["Ga", 0.9412, 0.3463, 0.9206], ["Hf", 0.0859, 0.8135, 0.7017], ["O", 0.3295, 0.056, 0.6413], ["O", 0.4492, 0.5034, 0.7042], ["O", 0.4558, 0.7621, 0.9048], ["O", 0.0327, 0.9438, 0.2903], ["O", 0.5847, 0.3236, 0.0751], ["O", 0.4855, 0.7168, 0.4326]]}, "structure_after_r2scan": {"lattice_angstrom": [[11.716, 0.111, -0.008], [0.111, 11.688, 0.1], [-0.008, 0.1, 11.484]], "sites_fractional": [["O", 0.5444, 0.5097, 0.4878], ["O", 0.0413, 0.8142, 0.1054], ["O", 0.9161, 0.8628, 0.7013], ["O", 0.085, 0.5694, 0.9699], ["Ga", 0.0046, 0.7075, 0.9958], ["Ga", 0.3454, 0.3109, 0.9689], ["Ga", 0.3309, 0.6205, 0.2059], ["Ga", 0.4479, 0.6209, 0.569], ["O", 0.5652, 0.308, 0.3398], ["O", 0.0924, 0.7747, 0.5233], ["O", 0.8216, 0.2443, 0.939], ["Ga", 0.5528, 0.8017, 0.7755], ["Hf", 0.4474, 0.8787, 0.3583], ["O", 0.6758, 0.6493, 0.3033], ["Ga", 0.8122, 0.8479, 0.818], ["Ga", 0.0435, 0.0909, 0.3517], ["Ga", 0.4357, 0.5536, 0.8547], ["O", 0.8837, 0.6365, 0.0983], ["O", 0.1199, 0.7287, 0.3155], ["Ga", 0.5289, 0.8259, 0.0362], ["O", 0.7285, 0.1126, 0.3479], ["Ga", 0.1406, 0.2652, 0.7936], ["O", 0.0794, 0.6351, 0.7008], ["Ga", 0.2418, 0.4332, 0.3508], ["O", 0.9332, 0.454, 0.289], ["O", 0.4857, 0.5856, 0.1775], ["Ga", 0.6479, 0.0708, 0.7114], ["Hf", 0.8137, 0.5716, 0.2356], ["O", 0.2154, 0.3346, 0.0562], ["O", 0.94, 0.1187, 0.4686], ["O", 0.2849, 0.6122, 0.8546], ["O", 0.2569, 0.8497, 0.7449], ["O", 0.3226, 0.959, 0.2452], ["Ga", 0.1557, 0.5627, 0.5806], ["O", 0.9165, 0.6677, 0.3483], ["O", 0.7817, 0.0668, 0.6153], ["O", 0.2621, 0.9143, 0.026], ["O", 0.4566, 0.7427, 0.6698], ["O", 0.7465, 0.3198, 0.5095], ["Ga", 0.1797, 0.0898, 0.5855], ["Ga", 0.7398, 0.3549, 0.0308], ["Ga", 0.3755, 0.8948, 0.6455], ["O", 0.0297, 0.1969, 0.2297], ["Hf", 0.7456, 0.6261, 0.9615], ["O", 0.8023, 0.8793, 0.2299], ["O", 0.359, 0.5288, 0.3373], ["O", 0.0681, 0.1977, 0.9214], ["O", 0.2739, 0.2895, 0.3306], ["Ga", 0.0475, 0.5773, 0.3214], ["O", 0.3189, 0.7575, 0.2956], ["Ga", 0.9346, 0.9214, 0.1536], ["Ga", 0.1132, 0.2052, 0.075], ["Hf", 0.2017, 0.8449, 0.1833], ["O", 0.6232, 0.8896, 0.3658], ["O", 0.1209, 0.4963, 0.4418], ["O", 0.3264, 0.871, 0.4935], ["O", 0.4658, 0.1346, 0.2002], ["O", 0.1355, 0.222, 0.6467], ["Ga", 0.237, 0.7511, 0.4423], ["Ga", 0.436, 0.1348, 0.5616], ["O", 0.5799, 0.5667, 0.9258], ["Ga", 0.9903, 0.8037, 0.3947], ["O", 0.0516, 0.4, 0.8213], ["Ga", 0.9198, 0.9887, 0.5882], ["O", 0.1007, 0.7814, 0.879], ["O", 0.2097, 0.455, 0.6818], ["O", 0.1622, 0.5151, 0.2183], ["O", 0.4888, 0.974, 0.0022], ["Ga", 0.55, 0.1139, 0.9575], ["O", 0.6912, 0.745, 0.8119], ["O", 0.6706, 0.1078, 0.067], ["O", 0.4322, 0.0591, 0.4208], ["Ga", 0.3463, 0.3781, 0.6833], ["Ga", 0.9275, 0.3153, 0.2168], ["O", 0.8772, 0.7304, 0.9052], ["O", 0.5859, 0.1664, 0.5821], ["Ga", 0.76, 0.9579, 0.3666], ["O", 0.4076, 0.4511, 0.982], ["O", 0.7024, 0.5125, 0.1116], ["O", 0.4075, 0.297, 0.5635], ["O", 0.6726, 0.7592, 0.061], ["O", 0.8757, 0.8962, 0.4608], ["Ga", 0.1212, 0.4587, 0.0764], ["Ga", 0.1423, 0.5358, 0.8164], ["Hf", 0.2708, 0.7793, 0.9127], ["Ga", 0.5421, 0.4837, 0.0694], ["Ga", 0.8004, 0.0894, 0.9718], ["Ga", 0.3554, 0.0389, 0.0746], ["O", 0.9962, 0.3604, 0.075], ["O", 0.2885, 0.6341, 0.5395], ["O", 0.2602, 0.7046, 0.0873], ["Hf", 0.3199, 0.1331, 0.3027], ["Ga", 0.6631, 0.7939, 0.2285], ["O", 0.5081, 0.8248, 0.1942], ["O", 0.7801, 0.2943, 0.1826], ["Ga", 0.789, 0.1744, 0.4891], ["O", 0.0754, 0.9815, 0.6294], ["O", 0.2969, 0.3014, 0.8162], ["O", 0.6012, 0.1679, 0.8226], ["O", 0.4007, 0.1672, 0.9814], ["O", 0.226, 0.1162, 0.1433], ["Ga", 0.5263, 0.591, 0.3427], ["Hf", 0.6213, 0.2017, 0.2162], ["O", 0.7552, 0.9902, 0.8522], ["O", 0.1843, 0.0886, 0.4216], ["O", 0.5368, 0.9455, 0.7046], ["Hf", 0.5801, 0.3387, 0.5015], ["O", 0.818, 0.4615, 0.9301], ["O", 0.9225, 0.037, 0.0534], ["Ga", 0.9403, 0.346, 0.9175], ["Hf", 0.086, 0.8146, 0.7026], ["O", 0.3284, 0.0543, 0.6422], ["O", 0.4486, 0.4994, 0.7034], ["O", 0.4535, 0.7703, 0.9063], ["O", 0.0375, 0.9426, 0.2856], ["O", 0.5878, 0.3266, 0.0738], ["O", 0.4854, 0.7154, 0.4321]]}, "run_times": ["r²SCAN and HSE06 on the channel in our DFT code, 2 runs (3 to 12 atoms): 24 to 45 s each on 16 vCPUs (AMD EPYC, Intel Xeon).", "melt, quench and vibrations of the glass with PET-MAD, 6 runs (117 atoms): 2,492 to 3,789 s each on 4 vCPUs (AMD EPYC).", "r²SCAN relaxation of the glass in our DFT code, 6 runs (117 atoms): 137 to 521 s each on 16 vCPUs (AMD EPYC, Intel Xeon).", "levels of the glass in our DFT code, once with HSE06 and twice with dielectric-dependent PBE0, 6 runs (117 atoms): 489 to 868 s each on 16 vCPUs (AMD EPYC).", "melt and quench of the film with PET-MAD, 16 runs (155 atoms): 986 to 3,348 s each on 4 vCPUs (AMD EPYC, Intel Xeon).", "relaxation of the sheet on the film with PET-MAD and D3, 16 runs (191 atoms): 462 to 905 s each on 4 vCPUs (AMD EPYC, Intel Xeon).", "r²SCAN+rVV10 relaxation of the stack in our DFT code, 16 runs (191 atoms): 114 to 314 s each on 16 vCPUs (AMD EPYC, Intel Xeon)."]}